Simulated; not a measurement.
{"formula": "TiCuZn", "space_group": "P-6m2", "property": "optical response and colour of a metal", "method": {"name": "r²SCAN", "program": "dft", "known_error": "In our tests on 21 metals, its reflectance near 633 nm missed the measured one by 4 percentage points in the median, but by 19 to 28 in copper, TiN and AuAl₂, and in an earlier test by 38 in VN."}, "notes": ["The spectrum is that of independent particles, without local fields or spin–orbit coupling. The free electrons' damping isn't calculated, but taken as 0.1 eV. The transitions between bands are smeared by 0.1 eV, and their lifetimes, which would smooth peaks and dips, are left out.", "A reflectance is a flat surface's at normal incidence, and the colour is that of its mirror reflection in daylight. They and ε are means over polarisations. The film is free-standing and has that mean ε, and the sunlight is AM1.5G. The sphere is far smaller than the wavelength, and a value for a range is a mean over photon energy.", "r²SCAN puts the filled d bands of Cu too high, so any transitions from them begin too low, in a true metal by some tenths of an eV.", "The lowest plasmon is taken as the first energy at which ε₁ rises through zero with an ε₂ under 2, or under 5 if that zero is sharp. The strongest peak of energy loss can lie far higher. Over 8 eV ε₁ often grazes zero, so the plasmon can be many eV wide, and another zero could have counted. Its energy hasn't been tested against measurement."], "values": {"unscreened_plasma_energy_of_free_electrons_eV": 4.4, "least_unscreened_plasma_energy_over_polarisations_eV": 2.55, "polarisation_of_plasmon_and_onset": "along c", "lowest_plasmon_eV": 15.26, "interband_onset_eV": null, "reflectance_percent": {"450 nm": 57, "550 nm": 64, "633 nm": 64, "650 nm": 65}, "permittivity_at_633_nm": {"ε1": -11, "ε2": 21}, "interband_ε2": {"0.5 eV": 50, "0.75 eV": 45, "1 eV": 39, "1.25 eV": 44, "1.5 eV": 41, "2 eV": 20, "3 eV": 11, "5 eV": 13}, "plasmonic_quality_−ε1/ε2_at_633_nm": 0.53, "colour_CIELAB": {"L*": 83, "a*": -1, "b*": 5, "C*": 5}, "sunlight_absorbed_by_an_opaque_piece_percent": 37, "daylight_through_a_10_nm_film_percent": 24, "width_of_hyperbolic_range_eV": 0.0, "absorption_of_a_small_sphere_in_water_um2_per_um3": {"400 to 700 nm": 15, "700 to 1350 nm": 3.4}, "mean_interband_ε2_from_800_to_2500_nm": 44}, "structure": {"cell": {"a": 4.269, "c": 2.619}, "sites": [["Ti", "1a", 0, 0, 0], ["Cu", "1d", "1/3", "2/3", 0.5], ["Zn", "1f", "2/3", "1/3", 0.5]], "relaxed_in": "r²SCAN", "starting_structure": "a calculated one from the Alexandria database"}, "ground_state": {"method": "r²SCAN", "program": "dft", "energy_above_hull_meV_per_atom": 53, "magnetic_order": "none"}, "notes_on_the_results": {"notes": ["The free electrons' plasma energy is 4.40 eV (2.6 across c and 6.7 along c). The plasmon is given for light polarised along c, where the crystal conducts best. That polarisation's ε₁ first rises through zero at 3.89 eV, but with an ε₂ of 6.3 that is too damped to count as a plasmon. The lowest zero that is sharp, or has little loss, is the plasmon at 15.26 eV.", "Up to 8 eV, the mean ε₂ of the transitions between bands has local peaks of 45 at 1.3 eV and 16 at 4.7 eV. For light polarised along c, the ε₂ of the transitions between bands is already over 1 at 0.3 eV, the lowest energy that is looked at, so no onset is given. A clear window, in which it stays under 1 just above the plasmon, is looked for only where the plasmon lies under 5 eV.", "At 633 nm, by axis, ε is −0.69 + 20i across c and −32 + 22i along c. Depending on the polarisation, it reflects 54% across c and 83% along c, a contrast of 29 points.", "Between 0.5 and 5 eV, a small sphere of it in water absorbs with its most prominent peak at 3.44 eV, where its cross-section for each volume is 51 μm² per μm³ and ε is −2.7 + 6.3i for the polarisation that absorbs most. The sphere's plasmon needs ε₁ near −3.5 and a small ε₂.", "From 0.37 eV to 1.68 eV, ε₁ is negative for one polarisation and positive for another, and that is the widest of several such stretches. But to count as hyperbolic it has to be larger in size than ε₂ in both, and no such range is 0.05 eV wide. Within that stretch it comes nearest at 0.89 eV, where ε is 18 + 29i across c and −36 + 57i along c."]}, "run_times": {"this_property": ["r²SCAN single point with independent-particle optics (3 atoms, 1,700 k-points, 41 bands, k·p interpolation between the k-points): 21 s on 4 vCPUs (AMD EPYC)."]}}